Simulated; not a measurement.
{"material": "amorphous Zr₆₀Ti₄₀ oxide", "nominal_atomic_percent": {"O": 66.67, "Ti": 13.33, "Zr": 20.0}, "how_its_cells_were_made": "The learned potential PET-MAD-S 1.6 cooled 6 melts of about 100 atoms (starting temperature 3300 to 3900 K) at 72 to 86 K/ps, with its pressure corrected to DFT's, to 45% of their starting temperature, and then to 300 K in a few ps. VASP, in r²SCAN+rVV10 without spin, then relaxed each glass's atoms and volume at 0 K. Springs kept the hot anions from pairing. So fast a quench leaves more disorder than a real glass has, and the composition may really crystallise or unmix.", "cell": "Number 2 of 6. One cell's values scatter about the glass's.", "atoms_in_the_cell": {"O": 68, "Ti": 14, "Zr": 20}, "structure": {"method": "A learned potential's quench, last relaxed in r²SCAN+rVV10 by our DFT code.", "cubic_cell_side_angstrom": 10.664, "positions_angstrom": {"O": [[0.87, 4.45, 6.66], [0.76, 1.07, 1.46], [2.96, 10.18, 8.93], [4.56, 1.89, 4.75], [0.83, 6.16, 1.81], [1.21, 9.28, 1.18], [4.65, 1.02, 7.09], [4.71, 8.35, 8.52], [4.33, 9.65, 4.62], [8.86, 10.24, 2.79], [9.92, 1.61, 4.11], [1.62, 3.78, 0.66], [6.65, 3.14, 6.4], [9.27, 8.27, 0.91], [7.31, 7.46, 9.77], [1.03, 10.38, 3.98], [4.08, 4.81, 4.21], [7.78, 0.63, 5.39], [3.06, 6.58, 7.84], [1.64, 2.2, 5.06], [6.69, 9.05, 1.6], [9.47, 8.27, 4.19], [6.12, 0.41, 3.41], [0.55, 10.66, 9.73], [2.5, 10.54, 6.31], [2.0, 7.01, 10.3], [1.29, 8.54, 8.24], [1.61, 4.63, 9.04], [8.9, 8.74, 7.51], [6.63, 8.32, 3.96], [0.63, 3.26, 2.86], [8.92, 1.25, 0.74], [8.16, 4.75, 8.73], [3.53, 8.79, 0.21], [6.44, 3.04, 3.54], [1.07, 7.0, 5.72], [6.47, 1.57, 1.23], [0.34, 9.31, 6.14], [9.96, 4.73, 0.12], [10.32, 6.44, 9.15], [3.38, 5.71, 1.45], [4.24, 7.9, 2.73], [10.65, 2.65, 9.49], [8.73, 3.24, 2.25], [4.55, 3.41, 1.62], [5.07, 5.52, 9.49], [5.11, 5.39, 6.51], [6.83, 5.34, 4.81], [6.29, 9.82, 7.25], [7.3, 4.98, 0.78], [7.73, 1.73, 8.6], [2.91, 2.11, 2.83], [1.61, 7.94, 3.43], [4.12, 0.12, 1.87], [9.2, 3.36, 6.6], [9.5, 4.97, 4.16], [1.54, 5.04, 4.23], [8.2, 10.02, 9.83], [9.91, 0.79, 6.84], [3.59, 3.54, 6.43], [1.92, 1.87, 7.79], [5.9, 5.92, 2.53], [5.6, 0.25, 9.79], [2.99, 1.82, 10.34], [6.73, 7.05, 7.34], [3.59, 7.23, 5.34], [8.65, 6.57, 2.39], [9.3, 5.94, 6.73]], "Ti": [[4.83, 1.79, 2.56], [4.94, 6.49, 8.01], [7.33, 0.87, 10.19], [4.78, 10.34, 8.37], [1.05, 5.5, 10.63], [8.12, 8.43, 2.67], [7.35, 8.6, 8.34], [5.32, 3.63, 5.22], [5.28, 9.41, 2.66], [1.83, 2.83, 9.43], [2.86, 8.14, 9.11], [8.3, 1.76, 6.89], [3.02, 1.81, 6.25], [1.19, 1.39, 3.3]], "Zr": [[0.98, 10.6, 7.74], [10.03, 10.09, 0.59], [2.48, 7.65, 1.62], [9.74, 10.32, 4.88], [2.69, 5.44, 6.0], [0.01, 6.63, 3.68], [2.58, 4.17, 2.58], [7.47, 5.14, 6.88], [5.68, 0.15, 5.46], [5.29, 6.73, 4.29], [10.31, 2.87, 1.01], [7.68, 4.82, 2.98], [2.26, 8.84, 5.12], [0.02, 3.57, 5.0], [10.45, 7.5, 7.25], [7.85, 1.46, 2.71], [10.12, 4.45, 8.32], [2.56, 10.64, 0.34], [8.61, 6.4, 0.07], [5.26, 5.08, 0.79]]}}, "density": {"method": "The volume that VASP's r²SCAN+rVV10 gave after the learned potential's quench.", "known_error": "It was 4% from the measured density (root mean square) in 45 oxide glasses and dense films.", "g_per_cm3": 4.91}, "thermal_conductivity": {"method": "Calculated by the harmonic theory of Allen and Feldman, in r²SCAN+rVV10 without spin, by our plane-wave PAW DFT code. That relaxed the cell's atoms again at its volume, to 0.003 eV/Å, and found its force constants by perturbation theory, at 500 eV and Γ. They were interpolated to 4×4×4 wavevectors, with the long-ranged forces of the Born charges. A mode's diffusivity sums its couplings to the others by the heat flux, and we gave that sum's delta function a Gaussian's standard deviation of 1.2 meV, which is four spacings of the lower half of the modes. The modes have Bose–Einstein statistics, and the structure is frozen at every temperature. Anharmonicity, the long free paths of sound waves, any electrons' heat and a film's interfaces are left out.", "known_error": "It usually reads low, and it failed its check on films. For about 55 bulk oxide glasses at room temperature, it gave a median 0.8 of the measured value, and 0.65 to 1.1 for eight in ten. About a quarter of those were measured as diffusivities, which we multiplied by our own heat capacities. For 19 oxide and nitride films the median was 0.8 too, but that range was 0.5 to 1.6, and it predicted the changes between one laboratory's films no better than assuming none. In–Zn and In–Ga–Zn oxides read 0.45 to 0.75, and no oxide of Hf or Zr could be checked. Other temperatures are nearly unchecked, and the cold values can be much lower still, as Si₃N₄'s was at 100 K.", "at_300_k_w_per_m_k": 1.1, "along_x_y_and_z_at_300_k_w_per_m_k": [1.16, 1.12, 1.03], "by_temperature_w_per_m_k": {"100 K": 0.499, "150 K": 0.729, "200 K": 0.897, "250 K": 1.02, "300 K": 1.1, "400 K": 1.21, "500 K": 1.27, "600 K": 1.3}}, "dielectric_response": {"method": "Perturbation theory in r²SCAN+rVV10 by our DFT code, on a shifted 2×2×2 mesh, with the ions' part from the harmonic modes at Γ. One soft mode can dominate that part in a cell.", "known_error": "These weren't themselves checked against measurements. In 356 oxide cells both constants were a median 2% above those of a method in VASP, whose static constant erred by about 25% against measured oxides. That one was 1.6 to 1.8 times too high for five of nine films with much La or Zr, and only 0.4 to 0.6 of the four highest measured constants, those of Nb₂O₅, SrTa₂O₆, LaLuO₃ and a bismuth borate.", "electronic_dielectric_constant": 5.11, "static_dielectric_constant": 27.7, "mean_born_charges_e": {"O": -2.6, "Ti": 5.06, "Zr": 5.31}}, "run_times": ["r²SCAN+rVV10 relaxation, perturbation theory with a field and Allen–Feldman sums in our DFT code (102 atoms): 679 s on 16 vCPUs (AMD EPYC)."]}